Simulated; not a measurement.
{"formula": "Ti3Ta2B6", "space_group": "Cmmm", "property": "optical response and colour of a metal", "method": {"name": "r²SCAN", "program": "dft", "known_error": "In our tests on 21 metals, its reflectance near 633 nm missed the measured one by 4 percentage points in the median, but by 19 to 28 in copper, TiN and AuAl₂, and in an earlier test by 38 in VN."}, "notes": ["The spectrum is that of independent particles, without local fields or spin–orbit coupling. The free electrons' damping isn't calculated, but taken as 0.1 eV. The transitions between bands are smeared by 0.1 eV, and their lifetimes, which would smooth peaks and dips, are left out.", "A reflectance is a flat surface's at normal incidence, and the colour is that of its mirror reflection in daylight. They and ε are means over polarisations. The film is free-standing and has that mean ε, and the sunlight is AM1.5G. The sphere is far smaller than the wavelength, and a value for a range is a mean over photon energy.", "The lowest plasmon is taken as the first energy at which ε₁ rises through zero with an ε₂ under 2, or under 5 if that zero is sharp. The strongest peak of energy loss can lie far higher. Over 8 eV ε₁ often grazes zero, so the plasmon can be many eV wide, and another zero could have counted. Its energy hasn't been tested against measurement."], "structure": {"cell": {"a": 3.066, "b": 22.432, "c": 3.275}, "sites": [["Ti", "2a", 0, 0, 0], ["Ti", "4j", 0, 0.1951, 0.5], ["Ta", "4i", 0, 0.3849, 0], ["B", "4i", 0, 0.2718, 0], ["B", "4j", 0, 0.0815, 0.5], ["B", "4j", 0, 0.461, 0.5]], "relaxed_in": "r²SCAN", "starting_structure": "a calculated one from the Open Quantum Materials Database"}, "values": {"unscreened_plasma_energy_of_free_electrons_eV": 4.21, "least_unscreened_plasma_energy_over_polarisations_eV": 3.1, "polarisation_of_plasmon_and_onset": "along a", "lowest_plasmon_eV": 22.39, "interband_onset_eV": null, "reflectance_percent": {"450 nm": 46, "550 nm": 49, "633 nm": 52, "650 nm": 52}, "permittivity_at_633_nm": {"ε1": 5.5, "ε2": 22}, "interband_ε2": {"0.5 eV": 38, "0.75 eV": 30, "1 eV": 24, "1.25 eV": 22, "1.5 eV": 21, "2 eV": 21, "3 eV": 17, "5 eV": 11}, "colour_CIELAB": {"L*": 76, "a*": 2, "b*": 4, "C*": 5}, "sunlight_absorbed_by_an_opaque_piece_percent": 46, "daylight_through_a_10_nm_film_percent": 24, "width_of_hyperbolic_range_eV": 0.0, "absorption_of_a_small_sphere_in_water_um2_per_um3": {"400 to 700 nm": 12, "700 to 1350 nm": 5.4}, "mean_interband_ε2_from_800_to_2500_nm": 26}, "ground_state": {"method": "r²SCAN", "program": "dft", "energy_above_hull_meV_per_atom": 11, "magnetic_order": "none"}, "notes_on_the_results": {"notes": ["The free electrons' plasma energy is 4.21 eV (5.7 along a, 3.1 along b and 3.3 along c). The plasmon is given for light polarised along a, where the crystal conducts best. That polarisation's ε₁ first rises through zero at 1.56 eV, but with an ε₂ of 18 that is too damped to count as a plasmon. The lowest zero that is sharp, or has little loss, is the plasmon at 22.39 eV.", "For light polarised along a, the ε₂ of the transitions between bands is already over 1 at 0.3 eV, the lowest energy that is looked at, so no onset is given. A clear window, in which it stays under 1 just above the plasmon, is looked for only where the plasmon lies under 5 eV.", "At 633 nm, depending on the polarisation, it reflects 51% along a, 56% along b and 50% along c, a contrast of 6 points.", "The absorption of a small sphere of it in water has no strong, clear peak between 0.5 and 5 eV, but rises to 46 μm² per μm³ by 5 eV. The sphere's plasmon needs ε₁ near −3.5 and a small ε₂.", "From 4.37 eV to 6.56 eV, ε₁ is negative for one polarisation and positive for another, and that is the widest of several such stretches. But to count as hyperbolic it has to be larger in size than ε₂ in both, and no such range is 0.05 eV wide. Within that stretch it comes nearest at 6.00 eV, where ε is 0.93 + 8.2i along a, 0.32 + 8.2i along b and −0.93 + 7.8i along c.", "The remaining notes are on the crystal's structure and ground state.", "Another structure of this formula, one from OQMD in space group Cmmm too but with its atoms arranged differently, lies 9 meV per atom below the crystal."]}, "run_times": {"this_property": ["r²SCAN single point with independent-particle optics (11 atoms, 630 k-points, 315-point k-mesh for the optics, 105 bands, k·p interpolation between the k-points): 1.9 min on 4 vCPUs (Intel Xeon)."]}}